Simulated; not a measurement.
{"formula": "MgRhTeO6", "space_group": "P-31c", "property": "surface energy and work function", "of": {"face": "(1 0 -1 2)", "termination": "2 O, with 2 O at 0.38 Å and RhTe at 0.69 Å beneath it as cut"}, "method": {"name": "r²SCAN on a slab", "program": "dft", "known_error": "In our r²SCAN tests on four faces of Fe and Ni, work functions were 0.25 to 1.0 eV too low, and Fe's mean surface energy matched measurement; other magnets' are untested."}, "notes": ["The slab was started in the crystal's magnetic order, and no other was tried at the face.", "The surface stress is rough: in our test on one face of a metal, it went from 0.8 to 1.9 N/m with the mesh and the thickness.", "The moments are sizes, for each element's outermost atoms, however deep those lie. Each is within a sphere whose radius is about 0.4 of its atom's shortest bond, so a change in that bond at the face changes the value by that alone.", "The cut breaks 6.3 Mg–O (2.14 Å), 3.1 Rh–O (1.99 Å) and 3.1 Te–O (1.94 Å) bonds per nm², for the two new faces together.", "The slab is bare and stoichiometric. A learned potential (PET-OMat) chose its cut and starting positions, from which r²SCAN relaxed it. A reconstruction may have been missed, and no other thickness was tried.", "The values leave out spin–orbit coupling.", "The remaining notes are on the crystal's structure and ground state.", "Without a U, r²SCAN can turn an insulating oxide or halide with moments into a metal.", "The magnetic orders were compared without spin–orbit coupling, which is strong on Rh, and can change which is lowest.", "r²SCAN can give a metal moments that are too large, or that the real one lacks, and can choose the wrong order."], "values": {"surface_energy_J_per_m2": 0.98, "work_function_eV": 6.23, "tensile_surface_stress_averaged_over_directions_N_per_m": 1.3, "outer_atoms_move_out_from_slab_middle_A": {"O": 0.04}, "moment_within_spheres_of_topmost_atoms_μB": {"Rh": 0.63}, "their_moment_within_spheres_in_the_crystal_μB": {"Rh": 0.45}}, "structure": {"cell": {"a": 5.1, "c": 8.914}, "sites": [["Mg", "2b", 0, 0, 0], ["Rh", "2c", "1/3", "2/3", 0.25], ["Te", "2d", "2/3", "1/3", 0.25], ["O", "12i", 0.0068, 0.3519, 0.6329]], "relaxed_in": "r²SCAN", "starting_structure": "a calculated one from the Alexandria database", "slab": {"atoms": 72, "thickness_A": 12.5, "surface_cell": {"a": 5.1, "b": 12.55, "gamma": 90.0}}}, "ground_state": {"method": "r²SCAN", "program": "dft", "energy_above_hull_meV_per_atom": 57, "magnetic_order": "ferromagnetic"}, "run_times": {"this_property": ["The learned potential PET-OMat, first guess at the structure, which DFT may not use (18 atoms): 11 s on 4 vCPUs (AMD EPYC).", "The learned potential PET-OMat, screening and relaxations of candidate slabs, 4 runs: from 1.8 min (at most 96 atoms, 1 face) to 7.8 min (at most 96 atoms, 11 faces) on 16 vCPUs (AMD EPYC), summing to 19 min.", "r²SCAN relaxation in a fixed cell, 3 runs (spin-polarised, cell with vacuum): from 1.8 min (54 atoms, 40 k-points, 6 steps) to 5.6 min (72 atoms, 40 k-points, 6 steps) on 16 vCPUs, summing to 12 min.", "r²SCAN single point, 6 runs (spin-polarised): from 66 s (18 atoms, 1,155 k-points) to 6.3 min (72 atoms, 55 k-points, cell with vacuum) on 16 vCPUs, summing to 23 min.", "Together these used 14 vCPU-hours.", "These runs were for 3 cuts of its faces together."]}}